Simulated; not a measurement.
{"formula": "MgCu4In", "space_group": "F-43m", "property": "optical response and colour of a metal", "method": {"name": "r²SCAN", "program": "dft", "known_error": "In our tests on 21 metals, its reflectance near 633 nm missed the measured one by 4 percentage points in the median, but by 19 to 28 in copper, TiN and AuAl₂, and in an earlier test by 38 in VN."}, "notes": ["The spectrum is that of independent particles, without local fields or spin–orbit coupling. The free electrons' damping isn't calculated, but taken as 0.1 eV. The transitions between bands are smeared by 0.1 eV, and their lifetimes, which would smooth peaks and dips, are left out.", "A reflectance is a flat surface's at normal incidence, and the colour is that of its mirror reflection in daylight. They and ε are means over polarisations. The film is free-standing and has that mean ε, and the sunlight is AM1.5G. The sphere is far smaller than the wavelength, and a value for a range is a mean over photon energy. The dip is the lowest clear local minimum from 390 to 750 nm, and its place is only rough.", "r²SCAN puts the filled d bands of Cu too high, so any transitions from them begin too low, in a true metal by some tenths of an eV.", "The lowest plasmon is taken as the first energy at which ε₁ rises through zero with an ε₂ under 2, or under 5 if that zero is sharp. The strongest peak of energy loss can lie far higher. Over 8 eV ε₁ often grazes zero, so the plasmon can be many eV wide, and another zero could have counted. Its energy hasn't been tested against measurement."], "values": {"unscreened_plasma_energy_of_free_electrons_eV": 6.89, "lowest_plasmon_eV": 12.28, "interband_onset_eV": null, "reflectance_percent": {"450 nm": 67, "550 nm": 66, "633 nm": 61, "650 nm": 58}, "permittivity_at_633_nm": {"ε1": -1.4, "ε2": 31}, "dip_in_reflectance": {"wavelength_nm": 720, "reflectance_percent": 47}, "interband_ε2": {"0.5 eV": 35, "0.75 eV": 39, "1 eV": 19, "1.25 eV": 11, "1.5 eV": 9.3, "2 eV": 30, "3 eV": 9.7, "5 eV": 4.5}, "plasmonic_quality_−ε1/ε2_at_633_nm": 0.05, "colour_CIELAB": {"L*": 85, "a*": -1, "b*": -1, "C*": 2}, "sunlight_absorbed_by_an_opaque_piece_percent": 30, "daylight_through_a_10_nm_film_percent": 18, "absorption_of_a_small_sphere_in_water_um2_per_um3": {"400 to 700 nm": 14, "700 to 1350 nm": 6.2}, "mean_interband_ε2_from_800_to_2500_nm": 22}, "structure": {"cell": {"a": 6.987}, "sites": [["Mg", "4a", 0, 0, 0], ["Cu", "16e", 0.6253, 0.6253, 0.6253], ["In", "4c", 0.25, 0.25, 0.25]], "relaxed_in": "r²SCAN", "starting_structure": "a calculated one from the Materials Project"}, "ground_state": {"method": "r²SCAN", "program": "dft", "energy_above_hull_meV_per_atom": 0, "magnetic_order": "none"}, "notes_on_the_results": {"notes": ["The mean ε₁ first rises through zero at 1.69 eV, but with an ε₂ of 14 that is too damped to count as a plasmon. The lowest zero that is sharp, or has little loss, is the plasmon at 12.28 eV.", "Up to 8 eV, the mean ε₂ of the transitions between bands has a local peak of 30 at 2.0 eV. It is already over 1 at 0.3 eV, the lowest energy that is looked at, so no onset is given. A clear window, in which it stays under 1 just above the plasmon, is looked for only where the plasmon lies under 5 eV.", "Between 0.5 and 5 eV, a small sphere of it in water absorbs with its most prominent peak at 1.60 eV, where its cross-section for each volume is 15 μm² per μm³ and ε is −4.7 + 12i. By 5 eV that cross-section has risen further, to 117. The sphere's plasmon needs ε₁ near −3.5 and a small ε₂."]}, "run_times": {"this_property": ["r²SCAN single point with independent-particle optics (6 atoms, 9×9×9 k-mesh, 27 empty bands): 3.4 min on 4 vCPUs (Intel Xeon)."]}}